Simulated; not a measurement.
{"formula": "Y4PtGa3", "space_group": "Pmm2", "property": "Bader charges", "method": {"name": "r²SCAN, with Bader's analysis of the density", "program": "our DFT code", "known_error": "In our tests on over 100 crystals, our DFT code's and VASP's mean charges of an element differed by 0.01 e in the median, and by about 0.3 e at most, in perchlorates, where our DFT code's match a calculation with all the electrons."}, "notes": ["Sites are numbered by element in the order of the structure's list, and are given only where an element's atoms differ by 0.05 e or more.", "A Bader charge is not an oxidation state: in a salt it's usually smaller, and in an alloy it also counts how the atoms share the space.", "Our own script averages the atoms' charges, and gives any maximum of the density on a bond between two like atoms of a non-metal or metalloid to those atoms.", "Electrons between the atoms, as in an electride, count as an atom's unless the density has a maximum there.", "The values leave out spin–orbit coupling."], "values": {"mean_charges_e": {"Y": 1.62, "Pt": -2.18, "Ga": -1.43}, "charges_of_unlike_sites_e": {"Y1": 1.62, "Y2": 1.57, "Y3": 1.6, "Y4": 1.68, "Ga1": -1.31, "Ga2": -1.48, "Ga3": -1.5}, "mean_basin_volumes_Å3": {"Y": 17.2, "Pt": 33.0, "Ga": 28.5}}, "structure": {"cell": {"a": 4.114, "b": 4.17, "c": 10.924}, "sites": [["Y", "1a", 0, 0, 0], ["Y", "1b", 0, 0.5, 0.2901], ["Y", "1c", 0.5, 0, 0.5139], ["Y", "1d", 0.5, 0.5, 0.787], ["Pt", "1a", 0, 0, 0.7277], ["Ga", "1b", 0, 0.5, 0.5683], ["Ga", "1c", 0.5, 0, 0.2205], ["Ga", "1d", 0.5, 0.5, 0.0767]], "relaxed_in": "r²SCAN", "starting_structure": "a calculated one from the Alexandria database"}, "ground_state": {"method": "r²SCAN", "program": "our DFT code", "energy_above_hull_meV_per_atom": 38, "magnetic_order": "none"}, "run_times": {"this_property": ["Our DFT code, r²SCAN single point with Bader charges (8 atoms, 432 k-points): 78 s on 4 vCPUs (Intel Xeon)."]}}